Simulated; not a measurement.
{"formula": "LuN", "space_group": "Fm-3m", "property": "relaxed structure and ground state", "method": {"name": "r²SCAN+D3", "program": "dft", "in_general": "The crystal is relaxed with density functional theory in a plane-wave PAW code, using r²SCAN+D3, with spin. That is r²SCAN, a meta-GGA functional, with the D3(BJ) correction for dispersion forces. DFT starts from a learned potential's guess (PET-MAD or PET-OMat) where that lies near the starting structure, and from the starting structure too where the guess goes far. A few collinear magnetic orders are tried wherever a moment survives, and the relaxation keeps the starting symmetry unless such an order lowers it. All this is at 0 K, for perfectly ordered crystals, without zero-point energy, spin–orbit coupling or a Hubbard U. D3 adds an attraction between pairs of atoms, whose strength goes by their elements and their numbers of neighbours. It is used with Becke–Johnson damping and without its three-body term. D4 has one, but its pair terms differ too, since they depend on charges and have other fitted numbers. In the binding between layers, chains or molecules, that difference outweighed the triples in about half of 38 crystals that we compared. For some elements the pairs' strength can change abruptly with the number of neighbours, which put steps of up to 75 meV per atom in the energies of their measured crystals as we scaled the cells. Such steps turned up with Cr, Mn, Fe, Co, Ni, Ge, Mo, Tc, Ru, Pd, In, Sn, W, Re, Tl and Pb, though seldom with some of them."}, "values": {"volume_Å3_per_atom": 13.15, "density_g_per_cm3": 11.93, "formation_energy_eV_per_atom": -2.145, "band_gap_eV": 0.15, "least_direct_gap_eV": 0.85, "magnetic_order": "none"}, "structure": {"cell": {"a": 4.72}, "sites": [["Lu", "4a", 0, 0, 0], ["N", "4b", 0.5, 0.5, 0.5]], "relaxed_in": "r²SCAN+D3", "starting_structure": "a measured one from the Crystallography Open Database", "before_relaxation": {"space_group": "Fm-3m", "cell": {"a": 4.766}, "sites": [["Lu", "4a", 0, 0, 0], ["N", "4b", 0.5, 0.5, 0.5]]}}, "measured": ["Measured at an unlisted temperature: a = 4.766 Å (Wyckoff, Crystal Structures, volume 1, 1963; COD 9008670). The relaxed volume is 2.9% smaller."], "notes_on_the_results": {"notes": ["Relaxed LuN: space group Fm-3m, 2 atoms in the primitive cell, 13.15 Å³ per atom, 11.93 g/cm³", "Neighbours: Lu has 6 N at 2.36 Å and 12 Lu at 3.34 Å [LuN₆ octahedron]. N has 6 Lu at 2.36 Å.", "Formation energy: −2.145 eV per atom, from hcp Lu (space group P6_3/mmc, ferromagnetic in r²SCAN+D3, unlike the real metal; the moments lower it by about 25 meV per atom) and N₂ molecules.", "Magnetism: no moments survive from a start with parallel spins.", "Band gap (r²SCAN+D3): 0.15 eV, indirect, from Γ to X. The least direct gap is 0.85 eV, at X."]}, "run_times": {"this_calculation": ["r²SCAN+D3 single point, 5 runs (2 atoms): from 4 s (7×7×7 k-mesh, spin-polarised) to 5 s (11×11×11 k-mesh) on 4 vCPUs (Intel Xeon), summing to 21 s.", "r²SCAN+D3 relaxation (2 atoms, 9×9×9 k-mesh, 4 steps): 4 s on 4 vCPUs (Intel Xeon).", "r²SCAN+D3 single point with band energies, 2 runs (2 atoms, 9×9×9 k-mesh): 4 s (bands at 146 k-points) and 4 s (bands at 5 k-points) on 4 vCPUs (Intel Xeon).", "s-dftd3, D3 dispersion energies at several volumes (2 atoms): 1 s on 4 vCPUs (Intel Xeon).", "Together these used 2.3 vCPU-minutes."]}}